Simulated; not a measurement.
{"formula": "La2ZrN2S2", "space_group": "I4/mmm", "property": "point defect", "of": {"defect": "N vacancy"}, "method": {"name": "r²SCAN supercell at one k-point, searched from several starting structures in PBEsol, corrected for its size, and set against HSE06's band edges", "program": "VASP 6.6.1, with our DFT code for the band edges and the permittivity, and pydefect 0.10.1 for the correction", "known_error": "Seven anion vacancies' levels were 0.6 eV from measured ones on average; formation energies were 0.5 eV off for Schottky and Frenkel pairs, nearly all in halides, and a like calculation of neutral oxygen vacancies was 0.8 eV off."}, "caution": "Some of these results are doubtful; see the notes after them.", "values": {"stable_charges": null, "transition_levels": null, "formation_energy_with_fermi_level_at_valence_band_top_eV": null, "formation_energy_with_fermi_level_in_mid_gap_eV": null}, "structure": {"cell": {"a": 4.272, "c": 14.745}, "sites": [["La", "4e", 0, 0, 0.3808], ["Zr", "2a", 0, 0, 0], ["N", "4c", 0, 0.5, 0], ["S", "4e", 0, 0, 0.1778]], "relaxed_in": "r²SCAN", "starting_structure": "a calculated one from the Alexandria database"}, "ground_state": {"method": "r²SCAN", "program": "our DFT code", "energy_above_hull_meV_per_atom": 29, "magnetic_order": "none"}, "notes_on_the_results": {"notes": ["By its imaginary polar vibration the perfect crystal would distort at 0 K, and these numbers are for the undistorted form.", "Charges from +3 to +1 were calculated, in a supercell of 49 atoms whose images lie 9.6 Å apart. There, at one mean-value k-point, away from Γ, VASP relaxed eight defect structures with PBEsol, and then, with r²SCAN, the best at each charge that the defect held. A relaxation stops, often at its first step in the second functional, once it is predicted to gain under 4 meV more in the first or 8 meV in the second, and that gain is counted. One that runs out of steps may have up to 50 meV left. The size correction (after Kumagai and Oba) uses a static permittivity taken as 52 to over 200 by axis. In our DFT code's perturbation theory with r²SCAN a polar vibration is imaginary, at 150i cm⁻¹, so the crystal has no static permittivity of its own, and that vibration is taken as real and very soft.", "The band edges are HSE06's, by our DFT code, 1.7 eV apart. Aligned by the mean electrostatic potential, HSE06's valence-band top lies 0.51 eV below r²SCAN's, and its conduction-band bottom 0.12 eV above r²SCAN's, whose gap is 1.03 eV with the supercell's settings. Unless it is said below, a deep level stays put while those edges move, so its depth changes by that edge's shift.", "The defect's levels aren't settled, since the perfect crystal itself gains by the distortion that the defect sets off.", "What follows is what came out all the same, and none of it is settled. Started from the distortion around one of the defect's states, the perfect supercell falls by 0.51 eV in PBEsol, and each state's energy may hold a gain of that kind. As the Fermi level rises through the gap, the defect's charge goes from +3 to +2, then +1, then 0. (+3/+2) lies 1.31 eV above the valence-band top and 0.34 eV below the conduction-band bottom. (+2/+1) lies 1.65 eV above the valence-band top and 0.00 eV below the conduction-band bottom. (+1/0) is shallow: no deeper state of its electron was found, and a hydrogen-like model with a calculated band mass of 0.33 free-electron masses binds it by under 0.01 eV.", "At a charge of +3, its 2 nearest Zr (at first 2.14 Å away) move about 0.1 Å outwards. At a charge of +2, with one unpaired electron and 61% of the atoms' spin on four La and two Zr, its 2 nearest Zr (at first 2.14 Å away) move about 0.1 Å outwards. At a charge of +1, its 2 nearest Zr (at first 2.14 Å away) move about 0.05 Å outwards.", "Formation energy, not settled: −0.17 eV with the Fermi level in mid-gap (−2.65 eV at the valence-band top and 1.96 eV at the conduction-band bottom), with a chemical potential, counted from the element at 0 K, of −0.12 eV for N, in equilibrium with solid Zr₃N₄ from the Materials Project, solid La₃NS₃ from the Materials Project, solid La₂S₃ from the Materials Project and solid LaZr₄N₆ from Alexandria. By these energies the crystal can't form from N₂ at 1000 K and 1 bar (−1.03 eV for N), so, of the growths that its competing phases allow, the one that needs the least of that gas is taken, whether or not it is the best. Where the energy is below zero, the defect would form until it had moved the Fermi level. These energies put the crystal 29 meV per atom above its competing phases of other formulas, which is within the functional's error, so it is taken as level with them, which narrows the chemical potentials' range or fixes them.", "At a charge of +2 the defect can capture a hole from the valence-band top, which frees 1.31 eV. Its luminescence isn't settled, since its levels aren't, so these numbers are only for information. The atoms then move, by 3.6 amu^½ Å in mass-weighted distance, and give 0.46 eV to phonons, so the emission peaks at 0.85 eV. Of that relaxation, 0.20 eV is the correction for the cell's size, mostly for the ions' polarisation beyond it. The motion and its forces are only those within the cell. By the forces that set off that motion, the phonons' mean energy is 50 meV, and so the Huang–Rhys factor is 9.1. That makes the band 0.36 eV wide at half its height in the cold, and 0.41 eV at 300 K. The two states' parabolas cross 0.40 eV up, which is the classical barrier to capture without light. Any error in HSE06's gap passes into these energies.", "Much of the conduction-band bottom lies on La, whose 4f levels r²SCAN misplaces, so the defect's levels are less sure than usual. No run was made at a charge of 0, so a deeper state there isn't ruled out. No run was made at a negative charge, since the search stops where PBEsol shows no level of the defect's own for more electrons, so such a state isn't ruled out.", "The remaining notes are on the crystal's structure and ground state.", "At its size, the gap in r²SCAN is typically 20 to 40% too narrow, by our tests, and can be under half the real one."]}, "run_times": {"this_property": ["Our DFT code, r²SCAN single point (7 atoms, 64 k-points): 8 s on 4 vCPUs (Intel Xeon).", "Our DFT code, HSE06 single point (7 atoms, 147 k-points): 37 s on 16 vCPUs (Intel Xeon).", "Our DFT code, r²SCAN single point with band energies (7 atoms, 147 k-points, bands at 4 k-points): 9 s on 4 vCPUs (Intel Xeon).", "Our DFT code, r²SCAN DFPT Γ-point phonons, permittivity and Born charges with their ground state (7 atoms, 200 k-points, further k-points of its own for the field's response): 50 s on 16 vCPUs (Intel Xeon).", "pydefect, finite-size charge corrections, 14 runs: 2 to 4 s each on 4 vCPUs (AMD EPYC), summing to 39 s.", "Its runs, timed or not, include those on the perfect crystal, and any on an element, but not those behind its hull of competing phases."]}}